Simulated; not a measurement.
{"formula": "MgCdPu2O8", "space_group": "Cmmm", "property": "magnetic ordering temperature, exchange couplings and magnons", "method": {"name": "r²SCAN+U (U = 1 eV on Pu) fit to collinear orders' energies, with a classical Monte Carlo", "program": "The DFT code and UppASD 6.0.2", "known_error": "Our tests had too few crystals with such spins to give its error."}, "notes": ["The couplings are from the energies of collinear orders, with the relaxed crystal held. 16 runs were made, in cells of up to 24 atoms. The k-meshes have 32 to 72 points. The order's distortion, which is averaged out of the structure, is left out of these runs too. It lowers the calculated order, so the model can understate that order's stability and its ordering temperature.", "The Curie–Weiss temperature is much rougher than an ordering temperature, and can have the wrong sign where couplings compete.", "With the same couplings, quantum spins S would have mean-field and Curie–Weiss temperatures (S + 1)/S times as large as these classical ones.", "With a U the couplings and magnons may still be too strong. Classical spins order too low, which can hide that in the temperature.", "The remaining notes are on the crystal's structure and ground state.", "r²SCAN+U can choose the wrong magnetic order, or give one to a crystal that really has none."], "caution": "Some of these results are doubtful; see the notes after them.", "structure": {"cell": {"a": 6.613, "b": 6.822, "c": 6.969}, "sites": [["Mg", "2a", 0, 0, 0], ["Cd", "2d", 0, 0, 0.5], ["Pu", "4l", 0, 0.5, 0.2446], ["O", "4i", 0, 0.3048, 0], ["O", "4j", 0, 0.3157, 0.5], ["O", "8o", 0.2129, 0, 0.2345]], "relaxed_in": "r²SCAN+U (U = 1 eV on Pu)", "starting_structure": "a calculated one from the Alexandria database"}, "values": {"neel_temperature_K": null}, "ground_state": {"method": "r²SCAN+U", "program": "dft", "energy_above_hull_meV_per_atom": 80, "magnetic_order": "antiferromagnetic"}, "notes_on_the_results": {"notes": ["Because of the f moments of Pu, none of the figures below is given as a value.", "They are fitted to E = −Σ J e·e over pairs of unit vectors, so a positive J favours parallel spins. There are 7 couplings, out to 7.0 Å, which take in those of longer bonds. The fit has no separate term for one bond within that reach, at 6.82 Å, so its coupling is either missing or taken in by others. The fit misses the energies by 0.09 meV per spin, where those energies span 61 meV per spin. The spins are Pu 2.0 μB, by the orders' net moments. Spin–orbit coupling is left out, and the functional describes the f moments of Pu badly, so what follows may be far from the truth.", "The chief couplings in meV, each with the first atom's number of such neighbours and how their spins lie: Pu–Pu +31.1 (1 at 3.41 Å, parallel), +26.4 (1 at 3.56 Å, parallel), +0.27 (4 at 4.75 Å, half opposed), −0.07 (4 at 5.85 Å, half opposed), −0.08 (4 at 5.94 Å, half opposed), −1.3 (2 at 6.61 Å, opposed), +1.5 (2 at 6.97 Å, parallel).", "All of one atom's couplings add up to: Pu +63.0 meV. In such a sum each counts as positive where it favours this order. In the model, parallel spins lie 2.3 meV per spin above this order, with the structure held.", "In the model this order is stable against every small turn, so no spiral, canting or other order lies lower.", "In a classical Monte Carlo (UppASD) it orders at 39 K, against 244 K in mean field. Its couplings of over a twentieth of the strongest join the spins only into chains. The Monte Carlo's figure then rests on what little holds the order together, and on the shape of the sample that was simulated, so it isn't given as a value. Whether and where the real crystal orders would also depend on quantum fluctuations and on the anisotropy, which is left out. The Curie–Weiss temperature is +226 K for these classical spins.", "Magnons, by UppASD's linear spin-wave theory without anisotropy: their band is 118 meV wide, and long waves travel at 6.8 km/s in the fastest direction. The long waves' speed in the slowest direction couldn't be settled.", "The remaining notes are on the crystal's structure and ground state.", "The ground state's moments on plutonium are the spins alone, without the orbital moments that spin–orbit coupling brings. The real moments on plutonium, and their order, may be quite different, or they may vanish.", "An order of the f orbitals strains the crystal by up to 0.7% and shifts atoms by up to 0.06 Å, which is averaged out in the structure that is given."]}, "run_times": {"this_property": ["r²SCAN+U single point, 3 runs (24 atoms, 36 k-points, spin-polarised): 17 to 32 s each on 16 vCPUs (Intel Xeon), summing to 68 s.", "r²SCAN+U single point, 13 runs (spin-polarised): from 59 s (24 atoms, 32 k-points) to 2.7 min (24 atoms, 36 k-points) on 4 vCPUs (Intel Xeon), summing to 21 min.", "UppASD, classical Heisenberg Monte Carlo temperature scan with the model's ground state and spin waves (4 spins and 36 couplings per cell, supercells of some thousands of spins): 30 s on 16 vCPUs (AMD EPYC).", "Together these used 1.8 vCPU-hours."]}}